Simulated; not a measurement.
{"formula": "La6As5Te", "space_group": "C2/m", "property": "relaxed structure and formation energy", "method": {"name": "r²SCAN+rVV10", "program": "dft"}, "notes": ["A learned potential took the relaxation's first steps, and DFT finished it. No distortion of lower symmetry was looked for, except any that an order of spins or orbitals brings, so the crystal may be unstable against one.", "The values with spin–orbit coupling rest on a further run, with no atom moved. All the others leave it out.", "The hull is built from a list of measured and predicted phases of these elements, in the same method. Most of those were relaxed by a learned potential and then loosely by DFT, which in a few left the potential's cell as it was.", "The states at the Fermi level are averaged over about 0.1 eV.", "A label such as La1 counts that element's sites, in the structure's order.", "The formation energy is relative to double hcp La, grey As and trigonal Te.", "Our list of phases has no other structure of this formula, so none was compared."], "values": {"formation_energy_eV_per_atom": -1.87, "energy_above_hull_meV_per_atom": 0, "cohesive_energy_eV_per_atom": 5.47, "band_gap_eV": 0.0, "states_at_fermi_level_per_eV_per_atom": 0.21, "unenhanced_sommerfeld_coefficient_mJ_per_K2_per_mol_of_atoms": 0.5, "density_g_per_cm3": 6.14, "volume_Å3_per_atom": 30.08, "magnetic_order": "none", "formation_energy_with_spin_orbit_eV_per_atom": -1.872, "band_gap_with_spin_orbit_eV": 0.0, "states_at_fermi_level_with_spin_orbit_per_eV_per_atom": 0.21, "dimensions_of_bonding": 3, "is_polar": false, "nearest_neighbours_Å": {"La–As": 3.0, "La–Te": 3.22}, "neighbours": {"La1": "5 As (1 at 3.00, 2 at 3.09 and 2 at 3.11 Å) and 1 Te at 3.22 Å [LaAs₅Te octahedron]", "La2": "5 As at 3.03 to 3.13 Å and 1 Te at 3.22 Å [LaAs₅Te octahedron]", "As1": "6 La (2 at 3.00 and 4 at 3.12 Å)", "As2": "6 La (2 at 3.03, 2 at 3.09 and 2 at 3.13 Å)", "As3": "6 La (2 at 3.09, 2 at 3.10 and 2 at 3.11 Å)", "Te": "6 La at 3.22 Å"}, "lowest_mixture_of_other_formulas": [{"formula": "La5As4Te", "space_group": "C2/m", "share_of_atoms": 0.833, "formation_energy_eV_per_atom": -1.876, "structure_is_by_analogy": true}, {"formula": "LaAs", "space_group": "Fm-3m", "share_of_atoms": 0.167, "formation_energy_eV_per_atom": -1.834, "structure_is_from": "the Materials Project"}], "energy_above_that_mixture_meV_per_atom": -1}, "structure": {"cell": {"a": 7.621, "b": 13.199, "c": 7.614, "beta": 109.51}, "sites": [["La", "4i", 0.2395, 0, 0.7574], ["La", "8j", 0.2409, 0.1733, 0.2432], ["As", "2a", 0, 0, 0], ["As", "4g", 0, 0.3368, 0], ["As", "4h", 0, 0.1672, 0.5], ["Te", "2d", 0, 0.5, 0.5]], "relaxed_in": "r²SCAN+rVV10", "before_relaxation": {"source": "a calculated one from the Alexandria database", "space_group": "C2/m", "cell": {"a": 7.643, "b": 13.223, "c": 7.636, "beta": 109.52}, "sites": [["La", "4i", 0.2397, 0, 0.7572], ["La", "8j", 0.241, 0.1732, 0.2432], ["As", "2a", 0, 0, 0], ["As", "4g", 0, 0.3369, 0], ["As", "4h", 0, 0.1672, 0.5], ["Te", "2d", 0, 0.5, 0.5]]}}, "notes_on_the_results": {"notes": ["Through its 5 As and 1 Te, each La shares edges with 12 La, and corners with 6 La (La–As/Te–La 175 to 180°).", "The relaxed crystal is itself among the listed phases, one from Alexandria.", "No lower state came from starting with parallel spins."], "on_the_method": {"known_error": "On compounds with a large volume per atom in our tests, it missed measured formation enthalpies by 0.06 eV per atom and volumes by 1.7% on average. Its competing phases and elements may have used any of our builds. Put on one zero, their energies agreed within 0.13 meV per atom in nine of ten, but about one magnetic run in fifty ended in another state."}}, "run_times": {"relaxation_and_ground_state": ["The learned potential PET-MAD, first guess at the structure, which DFT may not use (12 atoms): 19 s on 4 vCPUs (AMD EPYC).", "r²SCAN+rVV10 single point (12 atoms, 3×3×3 k-mesh, spin-polarised): 20 s on 4 vCPUs (AMD EPYC).", "r²SCAN+rVV10 single point, 4 runs (12 atoms): from 9 s (96 k-points, light settings) to 21 s (294 k-points) on 16 vCPUs (AMD EPYC), summing to 59 s.", "r²SCAN+rVV10 relaxation (12 atoms, 5×5×5 k-mesh, 4 steps): 18 s on 16 vCPUs (AMD EPYC).", "r²SCAN+rVV10 single point with band energies (12 atoms, 5×5×5 k-mesh, bands at 189 k-points): 21 s on 16 vCPUs (AMD EPYC).", "r²SCAN+rVV10 single point with density of states (12 atoms, 4×4×4 k-mesh, 8×8×8 k-mesh for the density of states): 14 s on 16 vCPUs (AMD EPYC).", "r²SCAN+rVV10+SOC single point with density of states (12 atoms, 4×4×4 k-mesh, 8×8×8 k-mesh for the density of states): 78 s on 16 vCPUs (AMD EPYC).", "Together these used 53 vCPU-minutes."]}}